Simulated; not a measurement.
{"formula": "ZnS", "space_group": "F-43m", "property": "a structure, formation energy and energy above competing phases from up to four learned potentials", "method": {"name": "a look by learned potentials, starting from the crystal as relaxed in r²SCAN", "program": "UPET 0.3.1; MACE 0.3.16; ASE 3.30", "run_in": "the learned potential PET-MAD", "as_run": ["Learned potentials relaxed the crystal again, with its symmetry kept, so the structure and all values here come from their relaxations and not from DFT's. They give no moments and no gap. This is PET-MAD's structure."], "in_general": "Up to four learned potentials, and not DFT, relax the crystal, its elements and its likeliest competing phases: PET-MAD 1.6 and PET-OMATPES, which learned r²SCAN, and PET-OMat and MACE-MPA-0, which learned PBE. The first that suits it gives the values. None has dispersion or tells magnetic orders apart. For nine in ten dense, nonmagnetic crystals, volume was within 1% of r²SCAN's, and energy above competing phases within 25 meV per atom. ASE relaxes each structure, and our own scripts compare their energies. A gas is taken as a solid, with a fixed correction to r²SCAN's gas in the potentials that learned that functional."}, "notes": ["potential | learned from | space group | volume (Å³ per atom) | formation energy (eV per atom) | height above the lowest mixture (meV per atom) | height above the formula's lowest other listed structure (meV per atom)", "Fixed settings of the potentials' relaxations of a crystal and its competing phases, unless a run says otherwise: BFGS moves the atoms and the cell together, in steps of up to 0.15 Å, until the forces are under 0.003 eV/Å or ten energies in a row lie within 0.04 meV per atom. It stops after 300 steps, or fewer in a cell of over 20 atoms, and has then settled only if its energy moved by under 2 meV per atom in the last fifth of those steps."], "structure": {"cell": {"a": 5.39}, "sites": [["Zn", "4a", 0, 0, 0], ["S", "4c", 0.25, 0.25, 0.25]], "relaxed_in": "r²SCAN", "starting_structure": "a measured one from the Crystallography Open Database"}, "values": {"volume_in_a_learned_potential_at_its_own_relaxed_structure_in_Å³_per_atom": 19.57, "formation_energy_in_a_learned_potential_at_its_own_relaxed_structures_in_eV_per_atom": -0.996, "energy_above_competing_phases_in_a_learned_potential_at_its_own_relaxed_structures_in_meV_per_atom": -607}, "notes_on_the_results": {"notes": ["Learned potentials relaxed the crystal again, with its symmetry kept, so the structure and all values here come from their relaxations and not from DFT's. They give no moments and no gap. This is PET-MAD's structure.", "Relaxed ZnS: space group F-43m, 2 atoms in the primitive cell, 19.57 Å³ per atom, 4.13 g/cm³", "{\"group\": \"F-43m\", \"cell\": {\"a\": 5.39}, \"sites\": [[\"Zn\", \"4a\", 0, 0, 0], [\"S\", \"4c\", 0.25, 0.25, 0.25]]}", "Neighbours: Zn has 4 S at 2.33 Å [ZnS₄ tetrahedron]. S has 4 Zn at 2.33 Å. The shortest Zn–Zn distance is 3.81 Å.", "PET-MAD | r²SCAN | F-43m | 19.57 | −0.996 | −607 | −1", "PET-OMATPES | r²SCAN | F-43m | 19.57 | −0.976 | −595 | 0", "PET-OMat | PBE | F-43m | 20.21 | −0.806 | −535 | 0", "MACE-MPA-0 | PBE | F-43m | 20.21 | −0.809 | −537 | −1", "Each potential's energies are on its own scale. It relaxed the elements too, and the listed phases that were likeliest to compete: one compound of another formula and 3 other structures of this formula. In PET-MAD the energy above these competing phases is −607 meV per atom, which is the height above the mixture. The crystal lies within 5 meV per atom of the lowest other listed structure in that potential, which counts as a tie.", "In each potential, the lowest mixture is 75% ZnS₂ (from the Materials Project, space group Pa-3) and 25% elemental Zn (space group P6_3/mmc), by atoms. In each potential, the formula's lowest other listed structure is ZnS (from the Materials Project, space group P6_3mc).", "Relaxing the crystal took 0 steps in PET-MAD, 0 steps in PET-OMATPES, 3 steps in PET-OMat and 3 steps in MACE-MPA-0."]}, "run_times": {"this_calculation": ["The learned potentials MACE-MPA-0, PET-MAD, PET-OMat and PET-OMATPES, relaxation in each, 8 runs: from 14 s (2 atoms) to 1.9 min (32 atoms) on 4 vCPUs, summing to 4.8 min."]}}